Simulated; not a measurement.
{"formula": "CaBr2", "space_group": "Pnnm", "property": "electronic permittivity and Born charges", "method": {"name": "HSE06 perturbation theory, with the ions held, on the structure from r²SCAN+rVV10", "program": "dft", "known_error": "In our tests of HSE06 on 19 crystals without moments, the electronic permittivity was typically 2% from the measured one, and at worst 35% too low."}, "notes": ["The indices and the reflectance, at normal incidence, hold well below the gap and above the vibrations, and the polarisability is by Clausius and Mossotti's relation. A single permittivity is a mean over directions, and the single index and the reflectance follow from the mean electronic permittivity. The principal indices are listed lowest first, and the birefringence is their spread.", "Tensors have x along a and y in the plane of a and b, and a Born tensor is that of the atom at its site's listed position, with a row for each direction of the field.", "The structure's stability wasn't tested in HSE06.", "The remaining notes are on the crystal's structure and ground state.", "A real form can lie above another if it is made at high pressure or temperature. DFT can also misrank two forms, as r²SCAN puts rutile above anatase, and hcp Co above bcc.", "The gap of a halide in r²SCAN+rVV10 is typically 25 to 35% too narrow, by our tests."], "values": {"electronic_permittivity": 3.01, "refractive_index": 1.74, "principal_refractive_indices": [1.728, 1.734, 1.744], "birefringence": 0.016, "reflectance_below_the_gap": 0.072, "electronic_polarisability_Å3_per_formula_unit": 9.23, "electronic_permittivity_tensor": [[2.99, 0, 0], [0, 3.01, 0], [0, 0, 3.04]], "born_charges_e": [{"site": "Ca", "mean": 2.37, "tensor": [[2.25, 0.26, 0], [0.06, 2.35, 0], [0, 0, 2.5]]}, {"site": "Br", "mean": -1.18, "tensor": [[-1.12, -0.53, 0], [-0.54, -1.18, 0], [0, 0, -1.25]]}]}, "structure": {"cell": {"a": 6.497, "b": 6.896, "c": 4.299}, "sites": [["Ca", "2a", 0, 0, 0], ["Br", "4g", 0.2562, 0.3432, 0]], "relaxed_in": "r²SCAN+rVV10", "starting_structure": "a measured one from the Crystallography Open Database"}, "ground_state": {"method": "r²SCAN+rVV10", "program": "dft", "energy_above_hull_meV_per_atom": 6, "magnetic_order": "none"}, "notes_on_the_results": {"notes": ["The remaining notes are on the crystal's structure and ground state.", "The crystal lies 6 meV per atom above another structure of this formula, one from Alexandria in space group R-3m."]}, "run_times": {"this_property": ["HSE06 single point (6 atoms, 16 k-points): 12 s on 16 vCPUs (AMD EPYC).", "HSE06 DFPT permittivity and Born charges with their ground state (6 atoms, 16 k-points, further k-points of its own for the field's response): 26 s on 16 vCPUs (AMD EPYC).", "Together these used 10 vCPU-minutes."]}}